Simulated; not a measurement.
{"formula": "CdSc2Se4", "space_group": "Fd-3m", "property": "infrared spectrum", "method": {"name": "r²SCAN+rVV10, from the harmonic vibrations at Γ and the Born charges, with the response to a field in r²SCAN", "program": "dft", "known_error": "In our tests of r²SCAN on 200 measured infrared and Raman lines of 41 crystals, half of the frequencies were within 1.6% and nine in ten within 7%, soft ones worst, but no intensity was compared with a measurement."}, "notes": ["By symmetry, the optical modes are A1g + Eg + 3T2g, seen in Raman spectra alone; 4T1u, seen in infrared spectra alone; and 2A2u + 2Eu + T1g + 2T2u, seen in neither.", "Only a few kinds of bond are examined in naming a mode's motion, so it may also stretch others.", "The lines are at their harmonic, transverse frequencies. Stability away from Γ wasn't calculated. Intensities are areas, averaged over directions and for a mole of the formula as it's written. A relative one has the largest as 100, and is null where symmetry forbids the line. Only the main shares of the kinetic energy are given."], "caution": "The crystal's structure or ground state is in some doubt; see the notes after the results.", "values": {"infrared_active_lines": 4, "strongest_line_cm-1": 198, "its_intensity_km_per_mol": 2508, "total_intensity_km_per_mol": 3066, "highest_polar_longitudinal_frequency_cm-1": 302, "lines": [{"frequency_cm-1": 62, "symmetry": "T1u", "relative_intensity": 2, "raman_active": false, "kinetic_energy": "Se 45%, Cd 42%"}, {"frequency_cm-1": 66, "symmetry": "T2u", "relative_intensity": null, "raman_active": false, "kinetic_energy": "Se 70%, Sc 30%"}, {"frequency_cm-1": 85, "symmetry": "T2g", "relative_intensity": null, "raman_active": true, "kinetic_energy": "Cd 79%, Se 21%"}, {"frequency_cm-1": 103, "symmetry": "Eu", "relative_intensity": null, "raman_active": false, "kinetic_energy": "Se 61%, Sc 39%"}, {"frequency_cm-1": 122, "symmetry": "T1g", "relative_intensity": null, "raman_active": false, "kinetic_energy": "Se 100%"}, {"frequency_cm-1": 128, "symmetry": "Eg", "relative_intensity": null, "raman_active": true, "kinetic_energy": "Se 100%"}, {"frequency_cm-1": 157, "symmetry": "T2g", "relative_intensity": null, "raman_active": true, "kinetic_energy": "Se 96%"}, {"frequency_cm-1": 177, "symmetry": "T1u", "relative_intensity": 5, "raman_active": false, "kinetic_energy": "Se 57%, Cd 35%", "motion": "stretches Cd–Se"}, {"frequency_cm-1": 190, "symmetry": "T2u", "relative_intensity": null, "raman_active": false, "kinetic_energy": "Sc 70%, Se 30%", "motion": "stretches Sc–Se"}, {"frequency_cm-1": 190, "symmetry": "A2u", "relative_intensity": null, "raman_active": false, "kinetic_energy": "Se 87%", "motion": "stretches Cd–Se"}, {"frequency_cm-1": 196, "symmetry": "Eu", "relative_intensity": null, "raman_active": false, "kinetic_energy": "Sc 61%, Se 39%", "motion": "stretches Sc–Se"}, {"frequency_cm-1": 198, "symmetry": "T1u", "relative_intensity": 100, "raman_active": false, "kinetic_energy": "Sc 78%, Se 21%", "motion": "stretches Sc–Se"}, {"frequency_cm-1": 201, "symmetry": "T2g", "relative_intensity": null, "raman_active": true, "kinetic_energy": "Se 83%, Cd 17%", "motion": "stretches Cd–Se"}, {"frequency_cm-1": 220, "symmetry": "A1g", "relative_intensity": null, "raman_active": true, "kinetic_energy": "Se 100%", "motion": "stretches Cd–Se"}, {"frequency_cm-1": 279, "symmetry": "T1u", "relative_intensity": 15, "raman_active": false, "kinetic_energy": "Sc 84%, Se 16%", "motion": "stretches Sc–Se"}, {"frequency_cm-1": 304, "symmetry": "A2u", "relative_intensity": null, "raman_active": false, "kinetic_energy": "Sc 87%", "motion": "stretches Sc–Se"}]}, "structure": {"origin_choice": 2, "cell": {"a": 11.229}, "sites": [["Cd", "8a", 0.125, 0.125, 0.125], ["Sc", "16d", 0.5, 0.5, 0.5], ["Se", "32e", 0.2596, 0.2596, 0.2596]], "relaxed_in": "r²SCAN+rVV10", "starting_structure": "a calculated one from the Materials Project"}, "ground_state": {"method": "r²SCAN+rVV10", "program": "dft", "energy_above_hull_meV_per_atom": 0, "magnetic_order": "none"}, "notes_on_the_results": {"notes": ["The Born charges, as means over directions and each element's atoms, are 2.67 for Cd, 3.72 for Sc and −2.53 for Se. A line's dipole needn't follow from the mean Born charges, since their principal values run from 3.04 to 5.09 for Sc. A flat surface's strongest phonon polariton, at which the permittivity is −1, lies at 297 cm⁻¹, and most of its motion is that of lines of higher frequency than the one at 198 cm⁻¹.", "The remaining notes are on the crystal's structure and ground state.", "At its size, the gap in r²SCAN+rVV10 is typically 20 to 40% too narrow, by our tests, and can be under half the real one."]}, "run_times": {"this_property": ["r²SCAN+rVV10 finite-difference Γ-point phonons with their ground state (14 atoms, 4×4×4 k-mesh): 35 s on 16 vCPUs (AMD EPYC).", "r²SCAN DFPT permittivity and Born charges with their ground state (14 atoms, 4×4×4 k-mesh, 6×6×6 k-mesh for the density and further k-points of its own for the field's response): 36 s on 16 vCPUs (AMD EPYC).", "Together these used 19 vCPU-minutes."]}}